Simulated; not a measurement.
{"formula": "YIrPO", "space_group": "P4/nmm", "property": "Bader charges", "method": {"name": "r²SCAN, with Bader's analysis of the density", "program": "our DFT code", "known_error": "In our tests on over 100 crystals, our DFT code's and VASP's mean charges of an element differed by 0.01 e in the median, and by about 0.3 e at most, in perchlorates, where our DFT code's match a calculation with all the electrons."}, "notes": ["A Bader charge is not an oxidation state: in a salt it's usually smaller, and in an alloy it also counts how the atoms share the space.", "Our own script averages the atoms' charges, and gives any maximum of the density on a bond between two like atoms of a non-metal or metalloid to those atoms.", "Electrons between the atoms, as in an electride, count as an atom's unless the density has a maximum there.", "The values leave out spin–orbit coupling."], "structure": {"origin_choice": 2, "cell": {"a": 3.934, "c": 8.063}, "sites": [["Y", "2c", 0.25, 0.25, 0.3661], ["Ir", "2a", 0.75, 0.25, 0], ["P", "2c", 0.25, 0.25, 0.839], ["O", "2b", 0.75, 0.25, 0.5]], "relaxed_in": "r²SCAN", "starting_structure": "a calculated one from the Open Quantum Materials Database"}, "values": {"mean_charges_e": {"Y": 2.14, "Ir": -0.45, "P": -0.26, "O": -1.42}, "mean_basin_volumes_Å3": {"Y": 13.2, "Ir": 18.6, "P": 17.7, "O": 12.8}}, "ground_state": {"method": "r²SCAN", "program": "our DFT code", "energy_above_hull_meV_per_atom": 44, "magnetic_order": "none"}, "run_times": {"this_property": ["Our DFT code, r²SCAN single point with Bader charges (8 atoms, 726 k-points): 14 s on 4 vCPUs (AMD EPYC)."]}}